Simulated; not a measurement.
{"step": "Si• + H₂ → Si–H + H", "site": "a dangling bond on Si, backed by two Si and one O", "place": "0.4 Å into the Si from interface 1, the upper (001) face of Si under HfO₂", "stack": "HfO₂ on Si(001)", "series": ["a molecule that passivates one dangling bond and frees an H atom (at H113, a dangling bond on Si, backed by two Si and one O) in a stack of HfO₂ on Si(001), by the molecule", "the step X• + H₂ → X–H + H (X is the site's own atom), at the dangling bonds in a stack of HfO₂ on Si(001)"], "model": "The clean cell has 237 atoms and is 10.9 × 10.9 Å in the plane. It repeats 17 Å of Si and 14 Å of amorphous HfO₂, with no vacuum. The cell is a periodic stack of 17 Å of Si(001), at its own r²SCAN lattice in the plane, and 14 Å of amorphous HfO₂, of about 10.0 g/cm³. The channel's two faces have 24 Si–O and 4 Si–H bonds, and 2 Si–Si between their own atoms. The film has just enough oxygen to close every shell. The learned potentials NEP89 and PET-MAD melted the film and cooled it over about 160 ps, with restraints that kept the faces' chosen bonds, the layers and a small dipole, and kept it from crystallising. It was chosen from several such quenches for a clean gap and a weak field in the channel, in r²SCAN. r²SCAN made and undid 24 defects in it, to let it settle, and relaxed its atoms and its period. A real interface has many local structures, and this is only one model.", "method": "Plane-wave PAW DFT in our DFT code, with waves that fade out about a cutoff of 510 eV and end at 561, the one k-point (¼, ¼, ¼) and 0.01 eV of Gaussian smearing. A model of springs sketched routes for this step, with its possible partners and the sides from which they meet. A learned potential followed those, and proposed 2 routes. The meta-GGA r²SCAN took a single point at each one's top, and relaxed the ends of each, with all atoms free in a fixed lattice. It ran a climbing-image nudged elastic band of five inner images on 2 of them, and the one with about the lowest top is given, with a preference for the named bonds and for low ends. The screened hybrid HSE06 then relaxed that route's ends and band again. The values in the double range-separated hybrid HISS and the long-range corrected hybrid LC-ωPBE are single points on HSE06's structures. The values in r²SCAN+rVV10 and the GGA RPBE are single points on r²SCAN's structures. The periodic images of each stage's fitted dipole are removed by this study's own model of layered dielectrics. Every functional's start, top and end were solved with a search for lower electronic states. This is one step at one site of one model, and another mechanism can be lower. The energies have no vibrations, tunnelling or temperature.", "known_errors": "Against 10 measured activation energies of H₂'s reaction with dangling bonds and of the H's loss, with zero-point terms, HSE06 was 0.35 eV off on average (16% of their size). That missed our marks, but beat predicting no change between like cases. The others' mean misses were: HISS 0.36 eV (17%), r²SCAN 0.39 eV (18%). At the Si and Ge of a channel, its barriers counted from H₂ in the gas were on average 0.33 eV too low (21%), and its energies to free an H atom 0.48 eV too high (18%). Some of the measured barriers count from H₂ dissolved in the oxide, which could move that first error by 0.1 eV (6%) either way. Those are all in Si, SiGe, SiC or SiO₂, and no other material's, passivant's or step's energy was checked. In 162 cases drawn at random, a wider search from another seed found a top over 0.1 eV lower in r²SCAN for 11, by up to 1.05 eV (65% of its barrier). In 124 cases, VASP's r²SCAN barrier on the same structures differed by 0.01 eV on average (0.9%). A site alone was relaxed once from the clean stack's structure, with no search for lower forms. ", "notes": ["In HSE06 and r²SCAN the H that is given off ends bonded to Si93, and not as a free atom.", "In HSE06 the program warned that an end may lie above its minimum, which would make the barrier from it too low.", "In HSE06 the path passes a well of at least 0.25 eV, so it is more than one step, and only one of its tops was climbed.", "In HSE06 the path dips at least 0.12 eV under its end on that side of the top, so the barrier from that dip is higher.", "In HSE06, HISS, LC-ωPBE, r²SCAN and r²SCAN+rVV10 the end has spin or a change of bonds elsewhere in the stack. Its energy then depends on this thin cell, so no barrier or reaction energy uses it.", "In RPBE the end has a hole in the stack's own bands, or on atoms further from the site. Its energy then may depend on this thin cell, so no barrier or reaction energy uses it."], "conventions": "The reaction energy is the end's less the start's. Each is this route's own local minimum, with the reactants or the products side by side, and their lowest form can lie well under it. Atoms keep their numbers in the clean stack, but for added ones and the site's own H, which follow those, and z runs across the layers. Each near atom is given in one periodic image, so a bond may cross the cell's edge. An IAO charge is an atom's charge in our DFT code's intrinsic atomic orbitals.", "bonds_in_HSE06": {"broken": ["Si85–Si93", "H238–H239"], "formed": ["Si93–H239", "Si102–H238"]}, "barrier_eV": {"HSE06": 0.76, "HISS": 0.75, "LC-ωPBE": 0.73, "r²SCAN": 0.71, "r²SCAN+rVV10": 0.7, "RPBE": 0.82}, "eV over the neutral dangling bond alone and H₂ in the gas": {"start": {"HSE06": 0.24, "HISS": 0.2, "LC-ωPBE": 0.22, "r²SCAN": 0.18, "r²SCAN+rVV10": 0.07, "RPBE": 0.49}, "top": {"HSE06": 1.0, "HISS": 0.95, "LC-ωPBE": 0.95, "r²SCAN": 0.89, "r²SCAN+rVV10": 0.78, "RPBE": 1.31}}, "eV over the neutral passivated site alone and a free H atom": {"start": {"HSE06": -0.69, "HISS": -0.65, "LC-ωPBE": -0.59, "r²SCAN": -0.86, "r²SCAN+rVV10": -0.94, "RPBE": -0.69}, "top": {"HSE06": 0.06, "HISS": 0.1, "LC-ωPBE": 0.14, "r²SCAN": -0.15, "r²SCAN+rVV10": -0.24, "RPBE": 0.13}}, "reaction_energy_between_the_separated_parts_eV": {"HSE06": 0.93, "HISS": 0.85, "LC-ωPBE": 0.81, "r²SCAN": 1.04, "r²SCAN+rVV10": 1.01, "RPBE": 1.18}, "agreement_of_the_functionals": {"spread_of_the_barrier": "0.12 eV, or 16% of HSE06's barrier"}, "paths": {"HSE06": {"distance_along_it_angstrom": [0.0, 2.31, 4.1, 5.73, 7.71, 10.06, 12.36], "uncorrected_energy_eV": [0.0, 0.76, 0.15, 0.0, 0.25, -0.11, 0.01], "lengths_angstrom": {"Si85–Si93": [2.38, 2.39, 2.62, 2.3, 2.39, 2.31, 3.27], "Si93–H239": [3.08, 2.9, 1.57, 1.96, 2.03, 1.85, 1.52], "Si102–H238": [2.57, 1.5, 1.48, 1.48, 1.48, 1.48, 1.48], "H238–H239": [0.75, 1.67, 2.74, 2.87, 2.31, 3.27, 2.65]}}, "r²SCAN": {"distance_along_it_angstrom": [0.0, 1.04, 2.54, 3.61, 4.28, 5.73, 6.78], "uncorrected_energy_eV": [0.0, 0.07, 0.71, 0.17, 0.23, 0.25, 0.0], "lengths_angstrom": {"Si85–Si93": [2.38, 2.38, 2.4, 2.37, 2.38, 2.56, 3.24], "Si93–H239": [3.11, 3.19, 2.88, 2.6, 2.34, 1.6, 1.52], "Si102–H238": [2.56, 2.33, 1.5, 1.49, 1.49, 1.48, 1.48], "H238–H239": [0.75, 0.76, 1.7, 2.13, 2.16, 2.28, 2.65]}}}, "hydrogen's_vibrations_in_r²SCAN": {"moving_atoms_with_all_others_held": ["H238", "H239"], "harmonic_modes_per_cm": {"start": [173, 338, 471, 513, 614, 4189], "top": [114, 242, 473, 630, 734, 2083], "end": [595, 647, 714, 819, 1959, 2209], "H₂ in the gas": [4437]}, "note": "The top's unstable mode needs atoms that are held here, so it isn't among these, and the top's zero-point term keeps a mode too many.", "zero_point_energy_to_add_eV": {"barrier": {"H": -0.125, "D": -0.089}, "top_over_H₂_in_the_gas": {"H": -0.01, "D": -0.01}, "reverse_barrier": {"H": -0.165, "D": -0.117}, "reaction_energy": {"H": 0.04, "D": 0.028}}}, "rates": {"about": "Estimates as (kT/h) exp(−barrier/kT), with any zero-point term above, and with no entropy or tunnelling. They are for atoms that already lie as at that end, so the supply of a reactant isn't in them. A barrier under 0.15 eV has none, nor has a path with no top between its ends, or an end that is held or that lies over a dip. The isotope ratio is from the harmonic partition functions of the modes above. An error of 0.1 eV is a factor of 18 at 125 °C, and of 6 at 400 °C.", "forward at 125 °C": {"log10_per_second": {"HSE06": 4.9, "HISS": 5.0, "LC-ωPBE": 5.3, "r²SCAN": 5.5, "r²SCAN+rVV10": 5.6, "RPBE": 4.1}, "spread_in_decades": 1.5, "rate_over_that_with_D_for_every_moving_H": 2.9}, "forward at 400 °C": {"log10_per_second": {"HSE06": 8.4, "HISS": 8.5, "LC-ωPBE": 8.6, "r²SCAN": 8.8, "r²SCAN+rVV10": 8.8, "RPBE": 7.9}, "spread_in_decades": 0.9, "rate_over_that_with_D_for_every_moving_H": 1.8}}, "electrons_in_HSE06": {"gap of Si, eV": 1.13, "start": {"iao_charges": {"H238": -0.03, "H239": 0.03, "Si102": 0.52}, "hirshfeld_spins": {"Si102": 0.54}, "localised orbitals over the valence edge of Si": [{"eV": -0.11, "spin": "up", "filling": 1.0, "largest_shares": {"Si102": 0.28, "Si93": 0.07, "Si94": 0.05}}]}, "top": {"iao_charges": {"H238": -0.09, "H239": -0.02, "Si102": 0.68}, "hirshfeld_spins": {"H239": 0.51, "Hf163": 0.09}, "localised orbitals over the valence edge of Si": [{"eV": 1.19, "spin": "down", "filling": 0.0, "largest_shares": {"H239": 0.47}}]}, "end": {"iao_charges": {"H238": -0.1, "H239": -0.09, "Si102": 0.66}, "hirshfeld_spins": {"Si85": 0.45}}}, "ends_in_HSE06": {"start": [{"atom": "H238", "bonds_angstrom": {"H239": 0.753}}, {"atom": "H239", "bonds_angstrom": {"H238": 0.753}}, {"atom": "Si102", "bonds_angstrom": {"O107": 1.663, "Si94": 2.352, "Si93": 2.363}, "bond_angles_degrees": [108.1, 110.0, 113.8]}], "end": [{"atom": "H238", "bonds_angstrom": {"Si102": 1.478}}, {"atom": "H239", "bonds_angstrom": {"Si93": 1.517}}, {"atom": "Si102", "bonds_angstrom": {"H238": 1.478, "O107": 1.658, "Si93": 2.354, "Si94": 2.355}, "bond_angles_degrees": [100.8, 105.3, 107.1, 110.0, 110.4, 121.8]}]}, "near_atoms_in_HSE06_angstrom": {"start": {"H239": [0.68, 1.09, -0.53], "H238": [0.71, 0.36, -0.69], "Hf163": [-0.84, 0.77, 2.17], "Si102": [-0.02, -1.95, -1.56], "O114": [-1.96, 1.57, 0.23], "O199": [0.84, -0.4, 2.35], "O195": [0.93, 1.99, 1.61], "O177": [-1.7, -1.17, 1.77], "Si93": [-1.1, -0.19, -2.7], "Si103": [-2.54, 1.0, -1.19], "Hf146": [2.46, 0.68, 1.66], "O107": [-1.06, -3.13, -1.01], "O110": [3.27, 1.28, -0.04], "O227": [2.9, -1.34, 1.48], "O139": [0.41, -3.28, 1.59], "O115": [-0.67, 3.46, -0.94], "Si99": [3.58, 1.68, -1.58], "Si96": [1.8, 2.56, -2.88], "Si88": [0.32, 1.16, -4.09], "Si94": [1.57, -2.9, -3.01], "Si104": [0.45, 4.14, -1.86], "O108": [2.92, -3.78, -0.28], "Si101": [-2.15, -4.25, -1.56], "Si85": [-2.41, -1.52, -4.17]}, "top, those over 0.1 Å from the start": {"H239": [0.0, 0.0, 0.0], "H238": [0.77, -1.43, -0.37], "O110": [3.19, 1.23, -0.08]}, "end, those over 0.1 Å from the start": {"H239": [0.39, 0.78, -1.23], "H238": [0.81, -1.65, -0.26], "Si102": [0.04, -1.98, -1.48], "O114": [-2.06, 1.65, 0.31], "Si93": [-0.61, 0.17, -2.18], "O110": [3.18, 1.25, -0.08], "Si85": [-2.43, -1.6, -4.25]}}, "other_routes_in_r²SCAN": ["It came to the given one's energies again."], "run_times": ["r²SCAN relaxation in our DFT code (237 atoms): 120 s on 16 vCPUs (AMD EPYC).", "r²SCAN single point with a search for lower states in our DFT code, 5 runs (236 to 238 atoms): 243 to 612 s each on 16 vCPUs (AMD EPYC, Intel Xeon).", "sketches of the reaction's routes from a model of springs: 4 s on 2 vCPUs (AMD EPYC).", "searches for saddles and their ends with a learned potential, and not DFT (238 atoms): 29 s on one shared H100.", "r²SCAN single point in our DFT code, 2 runs (238 atoms): 90 to 93 s each on 16 vCPUs (AMD EPYC).", "r²SCAN relaxation of a reaction's end in our DFT code, 5 runs (236 to 238 atoms): 185 to 396 s each on 16 vCPUs (AMD EPYC, Intel Xeon).", "r²SCAN elastic band in our DFT code, 2 runs (238 atoms): 2,724 to 4,566 s each on 32 vCPUs (AMD EPYC, Intel Xeon).", "HSE06 relaxation in our DFT code (237 atoms): 712 s on 16 vCPUs (AMD EPYC).", "HSE06 single point with a search for lower states in our DFT code (237 atoms): 1,194 s on 32 vCPUs (AMD EPYC).", "HSE06 relaxation of a reaction's end in our DFT code, 3 runs (236 to 238 atoms): 26 to 35 s each on one H200.", "HSE06 elastic band in our DFT code (238 atoms): 573 s on one H200.", "HSE06 single point with a search for lower states in our DFT code, 4 runs (236 to 238 atoms): 47 to 56 s each on one H200.", "HISS single point with a search for lower states in our DFT code, 4 runs (236 to 238 atoms): 64 to 75 s each on one H200.", "HISS single point with a search for lower states in our DFT code (237 atoms): 1,365 s on 32 vCPUs (AMD EPYC).", "RPBE single point with a search for lower states in our DFT code, 5 runs (236 to 238 atoms): 175 to 249 s each on 16 vCPUs (AMD EPYC, Intel Xeon).", "r²SCAN+rVV10 single point with a search for lower states in our DFT code, 5 runs (236 to 238 atoms): 240 to 319 s each on 16 vCPUs (AMD EPYC).", "LC-ωPBE single point with a search for lower states in our DFT code, 5 runs (236 to 238 atoms): 120 to 148 s each on one H200.", "r²SCAN displacements of hydrogen in our DFT code, 3 runs (238 atoms): 776 to 1,327 s each on 16 vCPUs (AMD EPYC, Intel Xeon)."]}